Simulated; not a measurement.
{"formula": "Nb2V3Ni", "space_group": "R-3m", "property": "plasma frequency and Fermi velocity", "method": {"name": "r²SCAN", "program": "The DFT code and BoltzTraP2 26.3.1", "known_error": "In our tests on 28 metals, its plasma frequencies missed the measured ones by 13% in the median and were mostly too high, most of all in the magnets Fe and FeSn, at 1.7 and 2.6 times the measured."}, "notes": ["BoltzTraP2 interpolated the bands from 670 irreducible k-points. The sums over the Fermi surface are at 300 K, without spin–orbit coupling. The plasma frequency is Drude's, unscreened. All electrons are taken to have one mean free path λ, which isn't calculated. Correlations that make electrons heavier are left out."], "caution": "The crystal's structure or ground state is in some doubt; see the notes after the results.", "values": {"plasma_frequency_eV": 3.53, "rms_fermi_velocity_1e5_m_per_s": 2.55, "resistivity_times_mean_free_path_1e-16_ohm_m2": 10.9, "lowest_plasma_frequency_eV": 3.4, "highest_plasma_frequency_eV": 3.6, "resistivity_times_mean_free_path_along_best_axis_1e-16_ohm_m2": 10.7, "resistivity_times_mean_free_path_along_worst_axis_1e-16_ohm_m2": 11.2}, "structure": {"cell": {"a": 4.909, "c": 12.487}, "sites": [["Nb", "6c", 0, 0, 0.3719], ["V", "9d", 0.5, 0, 0.5], ["Ni", "3a", 0, 0, 0]], "relaxed_in": "r²SCAN", "starting_structure": "a calculated one from the Alexandria database"}, "ground_state": {"method": "r²SCAN", "program": "dft", "energy_above_hull_meV_per_atom": 42, "magnetic_order": "none"}, "notes_on_the_results": {"notes": ["The plasma frequency is 3.60 eV in the ab plane and 3.40 along c, with a root mean square of 3.53. On their own k-mesh, these sums have 1.06 states per eV and atom at the Fermi level.", "The resistivity times λ is 10.7 × 10⁻¹⁶ Ω m² in the ab plane and 11.2 along c, with a harmonic mean of 10.9.", "The remaining notes are on the crystal's structure and ground state.", "Another structure of this formula, one built by analogy with a form of Nb₂Mn₃Ni, in space group P6_3/mmc, lies 20 meV per atom below the crystal."]}, "run_times": {"this_property": ["r²SCAN single point with band energies, 4 runs (6 atoms, 8×8×8 k-mesh): from 12 s (bands at 111 k-points) to 21 s (bands at 320 k-points) on 4 vCPUs (Intel Xeon), summing to 65 s.", "r²SCAN single point with band energies (6 atoms, 8×8×8 k-mesh, bands at 670 k-points): 8 s on 16 vCPUs (AMD EPYC).", "BoltzTraP2, band interpolation and Boltzmann transport, 3 runs (6 atoms, 5 bands): from 4 s (111 irreducible k-points) to 6 s (670 irreducible k-points) on 4 vCPUs (Intel Xeon), summing to 15 s.", "Together these used 7.5 vCPU-minutes."]}}